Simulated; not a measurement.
{"formula": "PbO2", "space_group": "P4_2/mnm", "property": "barrier to an atom's migration", "of": {"atom": "O", "mechanism": "vacancy", "path": "the easiest"}, "method": {"name": "r²SCAN in a supercell, on paths from nudged elastic bands in the learned potential PET-MAD", "program": "The DFT code, with UPET 0.3.1 and ASE 3.30 for the paths"}, "notes": ["The barrier is the least energy, above the lowest form of one isolated vacancy, at which the hops that were found join into an endless path. The energy to make the vacancy, its binding to other defects, and zero-point motion are left out.", "The supercell has 48 atoms and repeats every 9.8 Å, with the crystal's lattice held. The vacancy is neutral, since the crystal comes out as a metal. If the real one has a gap, its vacancy may be charged, and have another barrier.", "The potential's own values, the neighbours at the saddle and the size corrections come from structures that the learned potential PET-MAD relaxed and DFT didn't. The potential was trained on r²SCAN.", "Each energy has its own size correction, for the strain between the defect and its periodic copies, which the potential finds in a cell of 288 atoms.", "Fixed settings of the search for hops, unless a run says otherwise: BFGS relaxes the defect's forms to 0.015 eV/Å or for 150 steps, whichever comes first. A band starts with 5 to 9 images between its ends, and has springs of 1 eV/Å² and the improved tangent. FIRE moves it to 0.3 eV/Å or for 25 steps, and then, with its top image climbing and looser limits for the others, to 0.04 eV/Å or for 80 steps. A band that passes a resting place is split there. A top image that hasn't settled is then moved on its own, by BFGS. A hop is given up if its ends relax to other places, if over 0.12 eV/Å is left on its top image, or if an atom jumps over 2.2 Å between images. In a larger cell BFGS relaxes each form and saddle to 0.01 eV/Å or for 110 steps, with a saddle kept from moving along its band. Any band still running 120 minutes into the search is stopped, and so is any relaxation at 180 minutes.", "Fixed settings of DFT's correction of a hop: it takes up to 10 quasi-Newton steps, which start from the potential's force constants and move no atom over 0.2 Å. They end once the next is predicted to change the energy by under 0.02 eV, or 0.06 after the last that is allowed, and that change is added. A saddle whose first forces reach 0.15 eV/Å (rms) is also tested by a step off it, if any step is left.", "The values leave out spin–orbit coupling."], "caution": "Some of these results are doubtful; see the notes after them.", "values": {"barrier_eV": 0.85, "path_crosses_the_crystal": "in all three directions", "hops_calculated_in_DFT": [{"between": "two O sites", "length_Å": 3.07, "saddle_above_the_lowest_form_eV": 0.85}], "neighbours_of_the_moving_atom": {"at_the_limiting_saddle": "2 Pb at 2.06 to 2.26 Å and 5 O at 2.75 to 3.09 Å", "nearest_other_atom_there": "Pb at 2.90 Å", "nearest_Pb_there_had_they_not_moved": "1.92 to 2.41 Å", "nearest_Pb_when_it_is_on_its_lattice_site": "3 at 2.17 Å"}, "size_correction_in_the_barrier_eV": -0.05, "by_the_learned_potential_alone": {"barrier_eV": 0.88, "energies_along_the_limiting_hop_without_size_correction_eV": [0.01, 0.19, 0.71, 0.93, 0.78, 0.32, 0.0], "limiting_hop_bows_by_Å": 0.4}}, "structure": {"cell": {"a": 4.985, "c": 3.405}, "sites": [["Pb", "2a", 0, 0, 0], ["O", "4f", 0.3073, 0.3073, 0]], "relaxed_in": "r²SCAN", "starting_structure": "a measured one from the Crystallography Open Database"}, "ground_state": {"method": "r²SCAN", "program": "dft", "energy_above_hull_meV_per_atom": 0, "magnetic_order": "none"}, "notes_on_the_results": {"notes": ["For the vacancy and the saddle, DFT's energy is that of a structure which the potential relaxed and DFT didn't, since DFT's forces on it were already small.", "On the potential's vacancy and saddle, r²SCAN found forces of 0.08 eV/Å (rms), so small that the energy to be gained by relaxing was only estimated.", "In the supercell the potential has 0.93 eV for the saddle that limits its own easiest path, and on the same structures, with no atom moved, a second potential, PET-OMat, has 0.79 eV.", "The search follows a limited number of forms and hops, and can miss a lower path. Of 6 candidate hops, 2 were followed to a saddle.", "The remaining notes are on the crystal's structure and ground state.", "The ground state's bands, in r²SCAN, touch or overlap only slightly, and that functional can close a real gap."]}, "run_times": {"this_property": ["The learned potential PET-MAD, relaxations and nudged elastic bands for a vacancy's hops (47 atoms, at least 2 paths, minima and saddles relaxed again with 287 atoms): 71 s on 16 vCPUs (Intel Xeon).", "The learned potential PET-MAD, finite-difference Hessian to precondition DFT's steps, 2 runs (47 atoms): 30 to 31 s each on 4 vCPUs (AMD EPYC).", "r²SCAN single point, 2 runs (47 atoms, 75 k-points): 35 to 62 s each on 16 vCPUs (AMD EPYC).", "Together these used 49 vCPU-minutes."]}}